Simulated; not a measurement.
{"material": "amorphous Sr₀.₈Ta₀.₂O₁.₁₁N₀.₁₂ on Si", "family": "amorphous insulators on silicon, germanium and other cubic channels", "design": {"channel": "Si", "host": "Sr", "guest": "Ta", "share": 0.2, "nitrogen": 0.1}, "what": "one cell of amorphous Sr₀.₈Ta₀.₂O₁.₁₁N₀.₁₂", "formula": "Sr36Ta9N5O51", "method": "Quenched from the melt with the learned potential PET-MAD, which also gave the vibrations, and relaxed with its cell in r²SCAN (our DFT code). The gap with vibrations is from one snapshot, so its difference from the gap at rest is noisy. A gap is at Γ. It passes over one filled level for every 20 anions, and up to as many empty ones that are spread over fewer than ten atoms. Our DFT code is version 0.2.0, and VASP is version 6.6.1, in our patched build r10. PET-MAD gives forces in two ways, as the gradient of its energy and by a quicker direct prediction, which needn't agree with it. This cell was quenched with the gradient, and the glasses in the method's own check against measurements with the direct forces. The optical permittivity is from r²SCAN in VASP.", "check_against_measurements": {"summary": "This method failed its check, against internal photoemission from one group on 12 channels and photoemission from seven groups on silicon. Between channels, a change in the insulator's conduction edge over the channel's valence edge was 0.68 eV off (root mean square), where 0.5 was allowed and predicting no change gives 0.70. A change of insulator was 0.69 eV off for electrons, against 0.64, and 0.87 for holes, against 0.92. Without silica, both were about twice as far off as predicting no change. Against internal photoemission, the conduction edges of insulators other than silica lay 0.5 eV too low on silicon, on average, and 0.5 eV too high on germanium. Barriers for holes were 0.7 eV too high on average, and Al₂O₃'s and HfO₂'s on silicon 0.9 to 2.3 eV too high. Nine of the alloy channels weren't compared, SiGe among them. The channel's gap, which the barrier for electrons subtracts, is unchecked, as are the density, the permittivity and the bonds.", "properties": {}}, "caveats": ["By our own rule, a cell is partly crystallised if its cations' strongest Bragg peak is over half a perfect crystal's. Glassy ones have 0.15 to 0.4 of it, and some lie between.", "The hybrid's gaps of these glasses can miss those of real films by about 2 eV either way. Silica's is 9.9 eV against a measured 8.9 (Afanas'ev and Stesmans, 2000)."], "quench_ps": 13.8, "partly_crystallised": false, "density_g_cm3": 5.102, "optical_permittivity_zz": 3.401, "gap_ev": {"r2scan": 2.734, "hse06": 3.625, "dielectric_dependent_pbe0": 4.691, "dielectric_dependent_pbe0_with_vibrations": 4.372}, "cations": {"Sr": {"anions_around": 5.778, "median_bond_angstrom": 2.556}, "Ta": {"anions_around": 4.889, "median_bond_angstrom": 1.938}}, "largest_force_left_ev_angstrom": 0.066, "structure_from_learned_potential": {"lattice_angstrom": [[12.28, 0.0, 0.0], [0.0, 12.28, 0.0], [0.0, 0.0, 12.28]], "sites_fractional": [["O", 0.8819, 0.2606, 0.5378], ["Sr", 0.836, 0.5192, 0.8876], ["Sr", 0.4474, 0.2531, 0.594], ["Sr", 0.4378, 0.8996, 0.4412], ["Ta", 0.3156, 0.6595, 0.9989], ["O", 0.5217, 0.3292, 0.2553], ["Ta", 0.2572, 0.6209, 0.5178], ["Sr", 0.788, 0.8125, 0.9855], ["Sr", 0.7137, 0.1552, 0.5046], ["Sr", 0.6265, 0.2425, 0.1072], ["O", 0.4564, 0.5026, 0.4032], ["O", 0.3261, 0.0731, 0.9771], ["Sr", 0.0689, 0.5605, 0.2468], ["Sr", 0.1984, 0.0584, 0.6872], ["O", 0.5461, 0.8625, 0.6271], ["O", 0.3855, 0.6792, 0.1424], ["O", 0.7464, 0.8092, 0.7424], ["O", 0.5276, 0.9582, 0.8381], ["Sr", 0.9255, 0.9301, 0.7431], ["N", 0.5195, 0.2282, 0.9372], ["Sr", 0.817, 0.5234, 0.1631], ["Sr", 0.261, 0.7868, 0.7548], ["O", 0.0178, 0.1285, 0.0184], ["O", 0.3421, 0.9639, 0.2884], ["O", 0.3496, 0.9408, 0.6424], ["Sr", 0.1548, 0.9749, 0.9995], ["O", 0.1526, 0.7109, 0.582], ["Sr", 0.719, 0.8887, 0.5307], ["O", 0.2848, 0.3049, 0.884], ["Sr", 0.6656, 0.441, 0.6803], ["N", 0.9184, 0.7105, 0.1264], ["O", 0.9691, 0.4318, 0.093], ["Sr", 0.3262, 0.4859, 0.2173], ["O", 0.8195, 0.0291, 0.9027], ["Ta", 0.3809, 0.1875, 0.8909], ["O", 0.3672, 0.6317, 0.6334], ["O", 0.9126, 0.478, 0.3309], ["Sr", 0.6915, 0.9449, 0.2455], ["O", 0.0192, 0.4314, 0.857], ["Ta", 0.9835, 0.1273, 0.5303], ["N", 0.8718, 0.9411, 0.1205], ["Ta", 0.9634, 0.8317, 0.2163], ["Sr", 0.8861, 0.3091, 0.9762], ["O", 0.3879, 0.1283, 0.7436], ["Ta", 0.8803, 0.0674, 0.0405], ["O", 0.1945, 0.5786, 0.0896], ["Sr", 0.67, 0.1486, 0.8264], ["O", 0.9156, 0.6876, 0.8192], ["O", 0.1726, 0.3623, 0.2298], ["Sr", 0.4747, 0.9412, 0.0396], ["O", 0.5696, 0.0658, 0.1524], ["N", 0.8694, 0.0251, 0.5452], ["Sr", 0.1525, 0.4049, 0.0034], ["O", 0.719, 0.4201, 0.0333], ["O", 0.1075, 0.0213, 0.5116], ["O", 0.6187, 0.7774, 0.3788], ["O", 0.0434, 0.1991, 0.397], ["O", 0.6738, 0.5866, 0.8106], ["O", 0.8144, 0.1843, 0.1156], ["Sr", 0.2462, 0.7948, 0.2369], ["O", 0.22, 0.5474, 0.3819], ["O", 0.1148, 0.9218, 0.8032], ["O", 0.2116, 0.6242, 0.8633], ["O", 0.7038, 0.6141, 0.572], ["O", 0.3446, 0.7245, 0.4321], ["Sr", 0.8, 0.6786, 0.397], ["Sr", 0.5617, 0.6896, 0.2119], ["Sr", 0.9864, 0.2974, 0.2383], ["Sr", 0.0619, 0.577, 0.7151], ["O", 0.8736, 0.5153, 0.6748], ["Sr", 0.4595, 0.126, 0.3009], ["Sr", 0.5556, 0.4344, 0.9185], ["O", 0.3293, 0.2071, 0.4434], ["Sr", 0.3229, 0.478, 0.7661], ["O", 0.4014, 0.7503, 0.9042], ["Sr", 0.1939, 0.3492, 0.4322], ["O", 0.7707, 0.3149, 0.8056], ["O", 0.629, 0.814, 0.0881], ["Sr", 0.8346, 0.4384, 0.4901], ["Ta", 0.573, 0.4213, 0.3624], ["O", 0.8649, 0.8529, 0.3361], ["Sr", 0.1851, 0.0722, 0.3376], ["N", 0.8889, 0.7457, 0.5757], ["Ta", 0.8116, 0.6761, 0.6836], ["O", 0.2179, 0.7898, 0.029], ["O", 0.0625, 0.7472, 0.3129], ["O", 0.5831, 0.1001, 0.6476], ["O", 0.0901, 0.9279, 0.1945], ["Sr", 0.0577, 0.6804, 0.9769], ["O", 0.0328, 0.1564, 0.6742], ["O", 0.2058, 0.4836, 0.5949], ["O", 0.6002, 0.032, 0.4087], ["Sr", 0.9439, 0.3209, 0.718], ["Sr", 0.5226, 0.6651, 0.5172], ["Sr", 0.0327, 0.842, 0.4813], ["O", 0.6696, 0.5252, 0.3085], ["O", 0.6335, 0.3471, 0.4835], ["Ta", 0.4864, 0.9878, 0.6972], ["O", 0.4897, 0.3895, 0.7246], ["O", 0.3865, 0.5198, 0.9757], ["Sr", 0.5669, 0.7476, 0.8036]]}, "structure_after_r2scan": {"lattice_angstrom": [[12.449, -0.012, -0.341], [-0.012, 12.276, -0.19], [-0.341, -0.19, 12.084]], "sites_fractional": [["O", 0.8955, 0.2606, 0.5286], ["Sr", 0.8581, 0.5533, 0.9257], ["Sr", 0.4636, 0.2559, 0.6117], ["Sr", 0.4534, 0.8948, 0.405], ["Ta", 0.3229, 0.646, 0.0107], ["O", 0.524, 0.3219, 0.2585], ["Ta", 0.252, 0.6417, 0.5245], ["Sr", 0.765, 0.8087, 0.956], ["Sr", 0.7209, 0.1568, 0.5284], ["Sr", 0.6203, 0.2408, 0.1044], ["O", 0.4536, 0.4941, 0.4089], ["O", 0.3299, 0.0934, 0.9768], ["Sr", 0.0651, 0.555, 0.251], ["Sr", 0.1977, 0.0529, 0.7082], ["O", 0.5288, 0.8574, 0.6017], ["O", 0.3958, 0.6829, 0.1552], ["O", 0.7278, 0.8125, 0.7408], ["O", 0.446, 0.9097, 0.8056], ["Sr", 0.9416, 0.9132, 0.7343], ["N", 0.5225, 0.2418, 0.9271], ["Sr", 0.8166, 0.5049, 0.1852], ["Sr", 0.276, 0.7871, 0.7869], ["O", 0.0185, 0.1237, 0.0486], ["O", 0.3266, 0.9749, 0.2733], ["O", 0.354, 0.9917, 0.5711], ["Sr", 0.1721, 0.9895, 0.0111], ["O", 0.1495, 0.7297, 0.5902], ["Sr", 0.7115, 0.8947, 0.5398], ["O", 0.2848, 0.3168, 0.8686], ["Sr", 0.6773, 0.4452, 0.7029], ["N", 0.8954, 0.6883, 0.1038], ["O", 0.9621, 0.403, 0.1273], ["Sr", 0.3315, 0.4952, 0.2323], ["O", 0.8444, 0.9923, 0.8859], ["Ta", 0.3818, 0.2007, 0.8863], ["O", 0.3712, 0.6497, 0.6364], ["O", 0.9111, 0.5318, 0.3611], ["Sr", 0.6902, 0.9457, 0.2389], ["O", 0.0074, 0.4397, 0.8756], ["Ta", 0.9894, 0.1261, 0.5345], ["N", 0.8554, 0.9364, 0.1208], ["Ta", 0.9447, 0.8108, 0.1927], ["Sr", 0.8727, 0.3147, 0.9748], ["O", 0.3877, 0.1274, 0.7438], ["Ta", 0.8852, 0.048, 0.0282], ["O", 0.1894, 0.6112, 0.0978], ["Sr", 0.6807, 0.1393, 0.8419], ["O", 0.9188, 0.7086, 0.8214], ["O", 0.1861, 0.371, 0.2309], ["Sr", 0.458, 0.9364, 0.0358], ["O", 0.5591, 0.0672, 0.1517], ["N", 0.8743, 0.0258, 0.542], ["Sr", 0.1618, 0.4219, 0.0017], ["O", 0.7156, 0.4219, 0.0318], ["O", 0.103, 0.0083, 0.5364], ["O", 0.6094, 0.7738, 0.3614], ["O", 0.0682, 0.1863, 0.4068], ["O", 0.6962, 0.6051, 0.8297], ["O", 0.7819, 0.1574, 0.0409], ["Sr", 0.2372, 0.7926, 0.2292], ["O", 0.2159, 0.5577, 0.3894], ["O", 0.1257, 0.9141, 0.8227], ["O", 0.2091, 0.6205, 0.8716], ["O", 0.6851, 0.6213, 0.5868], ["O", 0.3307, 0.7389, 0.4325], ["Sr", 0.7894, 0.6791, 0.406], ["Sr", 0.581, 0.6835, 0.1821], ["Sr", 0.0423, 0.2507, 0.2171], ["Sr", 0.0558, 0.5926, 0.7115], ["O", 0.8698, 0.5221, 0.6764], ["Sr", 0.4582, 0.1332, 0.2962], ["Sr", 0.5402, 0.455, 0.9314], ["O", 0.3468, 0.2331, 0.4527], ["Sr", 0.326, 0.493, 0.7622], ["O", 0.4278, 0.6541, 0.8985], ["Sr", 0.203, 0.3638, 0.441], ["O", 0.7773, 0.2867, 0.7823], ["O", 0.6168, 0.8252, 0.0725], ["Sr", 0.8323, 0.4381, 0.4902], ["Ta", 0.5696, 0.4114, 0.3761], ["O", 0.8563, 0.8342, 0.3205], ["Sr", 0.2328, 0.0726, 0.4174], ["N", 0.8782, 0.7531, 0.5846], ["Ta", 0.804, 0.6819, 0.6907], ["O", 0.2803, 0.8058, 0.0033], ["O", 0.0586, 0.7571, 0.2969], ["O", 0.5894, 0.0797, 0.6656], ["O", 0.0675, 0.8672, 0.113], ["Sr", 0.074, 0.7291, 0.9701], ["O", 0.0426, 0.163, 0.6819], ["O", 0.2004, 0.5053, 0.6014], ["O", 0.6037, 0.0372, 0.4108], ["Sr", 0.9494, 0.3278, 0.7209], ["Sr", 0.5128, 0.666, 0.4968], ["Sr", 0.0133, 0.842, 0.4705], ["O", 0.6709, 0.5073, 0.3273], ["O", 0.6331, 0.3411, 0.5004], ["Ta", 0.4706, 0.9812, 0.6736], ["O", 0.4955, 0.4147, 0.7304], ["O", 0.3636, 0.4933, 0.0283], ["Sr", 0.5494, 0.7224, 0.7678]]}, "run_times": ["r²SCAN and HSE06 on the channel's crystal in our DFT code (8 atoms): 26 s on 16 vCPUs (Intel Xeon).", "melt and quench of the insulator on the channel with PET-MAD, 10 runs (215 atoms): 377 to 1,113 s each on 16 vCPUs (AMD EPYC, Intel Xeon).", "r²SCAN relaxation of the stack in our DFT code, 10 runs (215 atoms): 126 to 241 s each on 16 vCPUs (AMD EPYC, Intel Xeon).", "melt, quench and vibrations of the glass with PET-MAD, on its energy's gradient, 6 runs (101 atoms): 3,227 to 3,886 s each on 4 vCPUs (AMD EPYC).", "r²SCAN relaxation of the glass in our DFT code, 6 runs (101 atoms): 283 to 1,439 s each on 16 vCPUs (AMD EPYC, Intel Xeon).", "levels of the glass in our DFT code, once with HSE06 and twice with dielectric-dependent PBE0, 6 runs (101 atoms): 286 to 399 s each on 16 vCPUs (AMD EPYC)."]}